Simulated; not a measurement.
{"formula": "Sr3Ag2Sb4", "space_group": "C2/m", "property": "Mössbauer parameters", "of": {"nucleus": "121Sb"}, "method": {"name": "r²SCAN+rVV10", "program": "dft", "known_error": "In our tests its isomer shifts missed 16 measured ones by 0.5 mm/s on average, and its quadrupole couplings missed 83 measured ones of various elements, three of them Sb's, by 10% in the median."}, "notes": ["The parameters are for atoms at rest. Velocities are for the γ ray of 37.13 keV. The coupling is eQVzz, for the ground level's tabulated quadrupole moment Q of −543 mb (Stone, IAEA, INDC(NDS)-0833, 2021). A site's number counts its element's sites in the structure's order.", "The isomer shift is against InSb, from the density at the nucleus by a straight line that is fitted to the measured shifts of 16 sites. In our tests that line put InSb itself at +0.47 mm/s, and not at zero. How well it ranks similar crystals hasn't been tested.", "Spin–orbit coupling is left out, which can move the gradients at and beside Sb. In our tests it moved some heavy elements' by next to nothing, and Bi's in Bi₂Se₃ by over half."], "values": {"sites": {"Sb1": {"isomer_shift_mm_per_s": 0.64, "quadrupole_coupling_mm_per_s": -6.02, "Vzz_1e21_V_per_m2": 13.7, "asymmetry": 0.62, "Vzz_axis": "at 61° to its shortest bond (to Ag)"}, "Sb2": {"isomer_shift_mm_per_s": -0.81, "quadrupole_coupling_mm_per_s": 17.01, "Vzz_1e21_V_per_m2": -38.8, "asymmetry": 0.39, "Vzz_axis": "at 65° to its shortest bond (to Ag)"}}, "mean_isomer_shift_mm_per_s": -0.08}, "structure": {"cell": {"a": 12.507, "b": 4.751, "c": 9.258, "beta": 107.96}, "sites": [["Sr", "2a", 0, 0, 0], ["Sr", "4i", 0.379, 0, 0.3161], ["Ag", "4i", 0.2984, 0, 0.6322], ["Sb", "4i", 0.0871, 0, 0.3822], ["Sb", "4i", 0.2889, 0, 0.9314]], "relaxed_in": "r²SCAN+rVV10", "starting_structure": "a calculated one from the Alexandria database"}, "ground_state": {"method": "r²SCAN+rVV10", "program": "dft", "energy_above_hull_meV_per_atom": 94, "magnetic_order": "none"}, "notes_on_the_results": {"notes": ["By Löwdin's projections, Sb1's valence shell holds 1.57 s and 3.94 p electrons, of which the p orbital along the axis of Vzz holds 1.21 electrons, and the two across it 1.37 each on average; Sb2's valence shell holds 1.60 s and 3.56 p electrons, of which the p orbital along the axis of Vzz holds 1.46 electrons, and the two across it 1.05 each on average. These counts move charge from anions to cations, so they compare only between sites with like neighbours, and to about 0.03 electron. In our tests such counts followed large changes of a gradient, but not always those of about 10%. In a few test crystals an s electron was worth about −19 mm/s of shift, and a p electron +1."]}, "run_times": {"this_property": ["r²SCAN+rVV10 single point with electric field gradients, 2 runs (9 atoms): 52 s (768 k-points) and 82 s (1,600 k-points) on 16 vCPUs (Intel Xeon).", "r²SCAN+rVV10 single point (9 atoms, 392 k-points): 33 s on 16 vCPUs (Intel Xeon).", "Together these used 45 vCPU-minutes."]}}